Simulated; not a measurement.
{"formula": "Ac3Cu2CoO9", "space_group": "P-3m1", "property": "relaxed structure and formation energy", "method": {"name": "r²SCAN+U (U = 2.3 eV on Co)", "program": "dft", "known_error": "On oxides and halides with a U in our tests, it missed measured formation enthalpies by 0.03 eV per atom and volumes by 1% on average."}, "notes": ["A learned potential took the relaxation's first steps, and DFT finished it. No distortion of lower symmetry was looked for, except any that an order of spins or orbitals brings, so the crystal may be unstable against one.", "The values with spin–orbit coupling rest on a further run, with no atom moved and the spins started along c. All the others leave it out.", "The hull is built from a list of measured and predicted phases of these elements, in the same method. Most of those were relaxed by a learned potential and then loosely by DFT, which in a few left the potential's cell as it was.", "The energies of the metals with a U, and of O₂, F₂ and Cl₂, each have a shift that is fitted to measured formation enthalpies.", "The states at the Fermi level are averaged over about 0.1 eV.", "A label such as Ac1 counts that element's sites, in the structure's order.", "The formation energy is relative to fcc Cu, Co's fitted energy, fcc Ac and O₂'s fitted energy.", "Our list of phases has no other structure of this formula, so none was compared.", "r²SCAN binds monovalent Cu in oxides too weakly against divalent Cu and the metal, by about 0.1 eV for each Cu atom in our test against measurement. So it makes Cu₂O unstable against CuO and Cu, though the real one is stable.", "Actinium has no stable isotope, so this crystal is radioactive.", "r²SCAN+U can choose the wrong magnetic order, or give one to a crystal that really has none."], "caution": "Some of these results are doubtful; see the notes after them.", "structure": {"cell": {"a": 5.535, "c": 6.788}, "sites": [["Cu", "2d", "1/3", "2/3", 0.3336], ["Co", "1a", 0, 0, 0], ["Ac", "1b", 0, 0, 0.5], ["Ac", "2d", "1/3", "2/3", 0.833], ["O", "3f", 0.5, 0, 0.5], ["O", "6i", 0.1642, 0.8358, 0.1649]], "relaxed_in": "r²SCAN+U (U = 2.3 eV on Co)", "before_relaxation": {"source": "a calculated one from the Alexandria database", "space_group": "P-3m1", "cell": {"a": 5.563, "c": 6.829}, "sites": [["Cu", "2d", "1/3", "2/3", 0.334], ["Co", "1a", 0, 0, 0], ["Ac", "1b", 0, 0, 0.5], ["Ac", "2d", "1/3", "2/3", 0.8346], ["O", "3f", 0.5, 0, 0.5], ["O", "6i", 0.1632, 0.8368, 0.1632]]}}, "values": {"formation_energy_eV_per_atom": -2.408, "energy_above_hull_meV_per_atom": 19, "band_gap_eV": 0.0, "states_at_fermi_level_per_eV_per_atom": 0.05, "unenhanced_sommerfeld_coefficient_mJ_per_K2_per_mol_of_atoms": 0.13, "density_g_per_cm3": 9.32, "volume_Å3_per_atom": 12.01, "magnetic_order": "antiferromagnetic", "kind_of_order_is_decided_in_this_method": true, "net_moment_μB_per_formula_unit": 0.0, "formation_energy_with_spin_orbit_eV_per_atom": -2.403, "band_gap_with_spin_orbit_eV": 0.0, "states_at_fermi_level_with_spin_orbit_per_eV_per_atom": 0.05, "dimensions_of_bonding": 3, "is_polar": false, "nearest_neighbours_Å": {"Co–O": 1.93, "Cu–O": 1.96, "Ac–O": 2.77}, "neighbours": {"Cu": "6 O (3 at 1.96 and 3 at 1.98 Å) [CuO₆ octahedron]", "Co": "6 O at 1.93 Å [CoO₆ octahedron]", "Ac1": "12 O at 2.77 Å [AcO₁₂ cuboctahedron]", "Ac2": "12 O (9 at 2.77 and 3 at 2.78 Å) [AcO₁₂ cuboctahedron]", "O1": "2 Cu at 1.96 Å (180° apart) and 4 Ac at 2.77 Å", "O2": "1 Co at 1.93 Å, 1 Cu at 1.98 Å (Co–O–Cu 180°) and 4 Ac (3 at 2.77 and 1 at 2.78 Å)"}, "shortest_distances_of_other_pairs_Å": {"Cu–Ac": 3.39, "Co–Ac": 3.39, "Cu–Cu": 3.91, "Ac–Ac": 3.91, "Cu–Co": 3.92}, "lowest_mixture_of_other_formulas": [{"formula": "AcCuO3", "space_group": "Pm-3m", "share_of_atoms": 0.667, "formation_energy_eV_per_atom": -2.366, "structure_is_from": "the Materials Project"}, {"formula": "AcCoO3", "space_group": "C2/c", "share_of_atoms": 0.333, "formation_energy_eV_per_atom": -2.548, "structure_is_by_analogy": true}], "energy_above_that_mixture_meV_per_atom": 19}, "notes_on_the_results": {"notes": ["Through its 6 O, Cu shares faces with 8 Ac, and corners with 3 Cu (Cu–O–Cu 180°) and 3 Co. Through its 6 O, Co shares faces with 8 Ac, and corners with 6 Cu. Through its 12 O, Ac1 shares faces with 6 Cu, 2 Co and 6 Ac, and corners with 12 Ac. Through its 12 O, Ac2 shares faces with 5 Cu, 3 Co and 6 Ac, and corners with 12 Ac.", "In its magnetic order, a distortion strains the crystal by up to 0.7% and shifts atoms by up to 0.02 Å, which is averaged out in the structure that is given. Before that averaging, Co has 6 O (4 at 1.91 and 2 at 1.97 Å); Cu has 6 O at 1.95 to 1.99 Å.", "Occupations of the d shells' natural orbitals, out of 1 for each spin, with U = 2.3 eV on Co: Co, majority 1.00 × 3, 0.81, 0.67 and minority 0.99, 0.98, 0.28, 0.27, 0.12.", "The electrons with a U may settle in several states, and this is the lowest that a search found in this cell.", "It has no gap, as the valence and conduction bands overlap, by at least 0.21 eV.", "With spin–orbit coupling it has no gap, as the valence and conduction bands overlap by at least 0.22 eV. Without it there is none, as they overlap by at least 0.21 eV. The two overlaps come from different k-points, so a change in them needn't all be the coupling's.", "The crystal comes out as a metal with its U, which suits insulators: a U favours moments, and an order of charges or orbitals that would open a gap can be missed."]}, "run_times": {"relaxation_and_ground_state": ["The learned potential PET-OMat, first guess at the structure, which DFT may not use (15 atoms): 9 s on 4 vCPUs (AMD EPYC).", "r²SCAN+U single point, 27 runs: from 13 s (15 atoms, 135 k-points, light settings) to 3.5 min (15 atoms, 100 k-points, spin-polarised, light settings) on 4 vCPUs, summing to 34 min.", "r²SCAN+U single point, 15 runs (spin-polarised): from 18 s (30 atoms, 50 k-points, light settings) to 9.0 min (30 atoms, 400 k-points) on 16 vCPUs, summing to 27 min.", "r²SCAN+U search for the lowest filling of the orbitals, 3 runs (spin-polarised, light settings): from 69 s (30 atoms, 8 k-points) to 5.4 min (15 atoms, 18 k-points) on 4 vCPUs, summing to 11 min.", "r²SCAN+U relaxation, 6 runs (spin-polarised): from 1.9 min (15 atoms, 288 k-points, 7 steps) to 11 min (15 atoms, 252 k-points, 10 steps) on 16 vCPUs (AMD EPYC), summing to 41 min.", "r²SCAN+U single point with band energies, 2 runs (30 atoms, 400 k-points, spin-polarised): 11 min (bands at 25 k-points) and 13 min (bands at 198 k-points) on 16 vCPUs (AMD EPYC).", "r²SCAN+U single point with density of states (30 atoms, 64 k-points, 512-point k-mesh for the density of states, spin-polarised): 7.2 min on 16 vCPUs (AMD EPYC).", "r²SCAN+U+SOC single point with density of states (30 atoms, 64 k-points, 512-point k-mesh for the density of states): 37 min on 16 vCPUs (AMD EPYC).", "r²SCAN+U+SOC single point with band energies (30 atoms, 64 k-points, bands at 12 k-points): 16 min on 16 vCPUs (AMD EPYC).", "Together these used 44 vCPU-hours."]}}